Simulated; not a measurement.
{"material": "amorphous Ta₀.₉Si₀.₁O₂.₄₅ on 4H-SiC", "family": "amorphous insulators on GaN and silicon carbide", "design": {"channel": "4H-SiC", "host": "Ta", "guest": "Si", "share": 0.1, "nitrogen": 0}, "what": "one periodic stack of amorphous Ta₀.₉Si₀.₁O₂.₄₅ and 4H-SiC(0001), with two interfaces", "formula": "Ta24C120H24O78Si123", "method": "Quenched from the melt with the learned potential PET-MAD, and partly relaxed in r²SCAN with the channel's inner planes held. The barriers use this stack's line-up, HSE06 edges for the channel, and dielectric-dependent PBE0 edges for the vibrating glass. The channel is two mirrored halves, whose backs are capped with hydrogen and face each other across a gap.", "check_against_measurements": {"summary": "Barriers for holes were compared with 18 photoemission values from three groups, mostly of simple oxides on GaN. A change of insulator within one group's values was 0.63 eV off, against 1.03 eV for predicting no change, but among the metal oxides alone it was hardly better than predicting no change. Barriers for electrons failed the same check (1.6 eV off, no better than no change), and oxynitrides, the interface's own dipole and the other properties are unchecked.", "properties": {"barrier for holes": {"bar": "missed, with an error in a change of 0.63 eV, where 0.5 was allowed and predicting no change gives 1.03", "least_change_taken_as_resolved": "0.65 eV"}}, "failed": {"barrier for electrons": "an error in a change of 1.63 eV, against a bar of 0.50 and 1.60 for predicting no change"}}, "known_limit": "Against 12 measured cases on GaN and SiC, ten of this method's conduction edges were within about 0.8 eV, as often high as low. MgO's was about 3 eV too low, and that of an oxide of Al and Ti 1.5 eV too high. So a change in the barrier for electrons between insulators was no better than predicting none.", "caveats": ["By our own rule, a cell is partly crystallised if its cations' strongest Bragg peak is over half a perfect crystal's. Glassy ones have 0.15 to 0.4 of it, and some lie between.", "The hybrid's gaps of these glasses can miss those of real films by about 2 eV either way. Silica's is 9.9 eV against a measured 8.9 (Afanas'ev and Stesmans, 2000), and MgO's barriers on GaN are 2.3 eV for holes and 0.1 for electrons, against a measured 1.2 and 2.8 (Supardan and colleagues, 2019)."], "quench_ps": 13.8, "partly_crystallised": false, "strongest_bragg_peak_of_the_cations": 0.36, "barriers_ev": {"electrons": 0.384, "holes": 2.268}, "r2scan_gap_at_one_k_point_ev": 2.766, "largest_force_left_ev_angstrom": 0.067, "structure_from_learned_potential": {"lattice_angstrom": [[9.228, 5.328, 0.0], [-9.228, 5.328, 0.0], [0.0, 0.0, 45.746]], "sites_fractional": [["Si", 0.0016, 0.5066, 0.597], ["Si", 0.1653, 0.8374, 0.5975], ["Si", 0.9985, 0.0022, 0.5991], ["Si", 0.1683, 0.3409, 0.5988], ["Si", 0.3346, 0.6695, 0.5966], ["Si", 0.3295, 0.1666, 0.5987], ["Si", 0.4954, 0.4969, 0.598], ["Si", 0.6555, 0.8356, 0.602], ["Si", 0.496, 0.9995, 0.5981], ["Si", 0.6733, 0.3377, 0.6002], ["Si", 0.8292, 0.6696, 0.5995], ["Si", 0.8337, 0.1774, 0.6019], ["C", 0.1674, 0.6714, 0.5847], ["C", 0.3315, 0.0032, 0.5845], ["C", 0.1653, 0.1709, 0.5854], ["C", 0.3333, 0.5024, 0.5839], ["C", 0.4977, 0.8359, 0.5838], ["C", 0.5012, 0.3314, 0.5861], ["C", 0.6625, 0.6697, 0.5868], ["C", 0.8299, 0.0039, 0.5888], ["C", 0.6659, 0.1684, 0.5862], ["C", 0.8335, 0.5054, 0.585], ["C", 0.996, 0.8343, 0.585], ["C", 1.0, 0.3373, 0.5852], ["Si", 0.1667, 0.6676, 0.5435], ["Si", 0.3332, 0.0009, 0.5436], ["Si", 0.1663, 0.1675, 0.5441], ["Si", 0.3334, 0.5003, 0.5434], ["Si", 0.5002, 0.8337, 0.5435], ["Si", 0.5004, 0.3323, 0.5443], ["Si", 0.6659, 0.6678, 0.5447], ["Si", 0.8322, 0.0009, 0.5454], ["Si", 0.6668, 0.167, 0.5446], ["Si", 0.833, 0.501, 0.5439], ["Si", 0.9989, 0.8331, 0.5439], ["Si", 0.9996, 0.3332, 0.5441], ["C", 0.1667, 0.5, 0.5304], ["C", 0.3333, 0.8333, 0.5304], ["C", 0.1667, 1.0, 0.5304], ["C", 0.3333, 0.3333, 0.5304], ["C", 0.5, 0.6667, 0.5304], ["C", 0.5, 0.1667, 0.5304], ["C", 0.6667, 0.5, 0.5304], ["C", 0.8333, 0.8333, 0.5304], ["C", 0.6667, 1.0, 0.5304], ["C", 0.8333, 0.3333, 0.5304], ["C", 0.0, 0.6667, 0.5304], ["C", 0.0, 0.1667, 0.5304], ["Si", 0.1667, 0.5, 0.489], ["Si", 0.3333, 0.8333, 0.489], ["Si", 0.1667, 1.0, 0.489], ["Si", 0.3333, 0.3333, 0.489], ["Si", 0.5, 0.6667, 0.489], ["Si", 0.5, 0.1667, 0.489], ["Si", 0.6667, 0.5, 0.489], ["Si", 0.8333, 0.8333, 0.489], ["Si", 0.6667, 1.0, 0.489], ["Si", 0.8333, 0.3333, 0.489], ["Si", 0.0, 0.6667, 0.489], ["Si", 0.0, 0.1667, 0.489], ["C", 0.1667, 0.6667, 0.4752], ["C", 0.3333, 0.0, 0.4752], ["C", 0.1667, 0.1667, 0.4752], ["C", 0.3333, 0.5, 0.4752], ["C", 0.5, 0.8333, 0.4752], ["C", 0.5, 0.3333, 0.4752], ["C", 0.6667, 0.6667, 0.4752], ["C", 0.8333, 0.0, 0.4752], ["C", 0.6667, 0.1667, 0.4752], ["C", 0.8333, 0.5, 0.4752], ["C", 0.0, 0.8333, 0.4752], ["C", 0.0, 0.3333, 0.4752], ["Si", 0.1667, 0.6667, 0.4339], ["Si", 0.3333, 0.0, 0.4339], ["Si", 0.1667, 0.1667, 0.4339], ["Si", 0.3333, 0.5, 0.4339], ["Si", 0.5, 0.8333, 0.4339], ["Si", 0.5, 0.3333, 0.4339], ["Si", 0.6667, 0.6667, 0.4339], ["Si", 0.8333, 0.0, 0.4339], ["Si", 0.6667, 0.1667, 0.4339], ["Si", 0.8333, 0.5, 0.4339], ["Si", 0.0, 0.8333, 0.4339], ["Si", 0.0, 0.3333, 0.4339], ["C", 1.0, 0.5, 0.4203], ["C", 0.1667, 0.8333, 0.4203], ["C", 0.0, 0.0, 0.4203], ["C", 0.1667, 0.3333, 0.4203], ["C", 0.3333, 0.6667, 0.4203], ["C", 0.3333, 0.1667, 0.4203], ["C", 0.5, 0.5, 0.4203], ["C", 0.6667, 0.8333, 0.4203], ["C", 0.5, 1.0, 0.4203], ["C", 0.6667, 0.3333, 0.4203], ["C", 0.8333, 0.6667, 0.4203], ["C", 0.8333, 0.1667, 0.4203], ["Si", 1.0, 0.5, 0.3789], ["Si", 0.1667, 0.8333, 0.3789], ["Si", 0.0, 0.0, 0.3789], ["Si", 0.1667, 0.3333, 0.3789], ["Si", 0.3333, 0.6667, 0.3789], ["Si", 0.3333, 0.1667, 0.3789], ["Si", 0.5, 0.5, 0.3789], ["Si", 0.6667, 0.8333, 0.3789], ["Si", 0.5, 1.0, 0.3789], ["Si", 0.6667, 0.3333, 0.3789], ["Si", 0.8333, 0.6667, 0.3789], ["Si", 0.8333, 0.1667, 0.3789], ["C", 0.1667, 0.6667, 0.3651], ["C", 0.3333, 0.0, 0.3651], ["C", 0.1667, 0.1667, 0.3651], ["C", 0.3333, 0.5, 0.3651], ["C", 0.5, 0.8333, 0.3651], ["C", 0.5, 0.3333, 0.3651], ["C", 0.6667, 0.6667, 0.3651], ["C", 0.8333, 0.0, 0.3651], ["C", 0.6667, 0.1667, 0.3651], ["C", 0.8333, 0.5, 0.3651], ["C", 0.0, 0.8333, 0.3651], ["C", 0.0, 0.3333, 0.3651], ["H", 0.1667, 0.6667, 0.3417], ["H", 0.3333, 0.0, 0.3417], ["H", 0.1667, 0.1667, 0.3417], ["H", 0.3333, 0.5, 0.3417], ["H", 0.5, 0.8333, 0.3417], ["H", 0.5, 0.3333, 0.3417], ["H", 0.6667, 0.6667, 0.3417], ["H", 0.8333, 0.0, 0.3417], ["H", 0.6667, 0.1667, 0.3417], ["H", 0.8333, 0.5, 0.3417], ["H", 0.0, 0.8333, 0.3417], ["H", 0.0, 0.3333, 0.3417], ["Si", 0.999, 0.4989, 0.0002], ["Si", 0.1656, 0.838, 0.0009], ["Si", 0.9965, 0.0003, 0.9995], ["Si", 0.1664, 0.3371, 0.9993], ["Si", 0.3353, 0.6666, 0.9998], ["Si", 0.335, 0.17, 0.0009], ["Si", 0.4996, 0.501, 0.0004], ["Si", 0.6678, 0.8393, 0.9999], ["Si", 0.4961, 0.0011, 0.0002], ["Si", 0.6655, 0.3376, 0.0], ["Si", 0.8374, 0.6711, 0.9997], ["Si", 0.8338, 0.1687, 0.0001], ["C", 0.1672, 0.6689, 0.0126], ["C", 0.3321, 0.0024, 0.0148], ["C", 0.1655, 0.1684, 0.0125], ["C", 0.3335, 0.5003, 0.0142], ["C", 0.4995, 0.8353, 0.0136], ["C", 0.5, 0.336, 0.0145], ["C", 0.6675, 0.6695, 0.0125], ["C", 0.8335, 0.0032, 0.0143], ["C", 0.666, 0.169, 0.0128], ["C", 0.8336, 0.5024, 0.0135], ["C", 0.9997, 0.8365, 0.0145], ["C", 0.9999, 0.3338, 0.0142], ["Si", 0.1668, 0.667, 0.0546], ["Si", 0.333, 0.0003, 0.0554], ["Si", 0.1662, 0.1669, 0.0545], ["Si", 0.3332, 0.4998, 0.0551], ["Si", 0.4999, 0.8336, 0.0548], ["Si", 0.4999, 0.3338, 0.0553], ["Si", 0.6669, 0.6672, 0.0545], ["Si", 0.8336, 0.0006, 0.0551], ["Si", 0.6667, 0.1671, 0.0546], ["Si", 0.8334, 0.5005, 0.0548], ["Si", 0.9999, 0.834, 0.0552], ["Si", 0.0001, 0.3331, 0.0551], ["C", 0.1667, 0.5, 0.0687], ["C", 0.3333, 0.8333, 0.0687], ["C", 0.1667, 1.0, 0.0687], ["C", 0.3333, 0.3333, 0.0687], ["C", 0.5, 0.6667, 0.0687], ["C", 0.5, 0.1667, 0.0687], ["C", 0.6667, 0.5, 0.0687], ["C", 0.8333, 0.8333, 0.0687], ["C", 0.6667, 1.0, 0.0687], ["C", 0.8333, 0.3333, 0.0687], ["C", 0.0, 0.6667, 0.0687], ["C", 0.0, 0.1667, 0.0687], ["Si", 0.1667, 0.5, 0.1101], ["Si", 0.3333, 0.8333, 0.1101], ["Si", 0.1667, 1.0, 0.1101], ["Si", 0.3333, 0.3333, 0.1101], ["Si", 0.5, 0.6667, 0.1101], ["Si", 0.5, 0.1667, 0.1101], ["Si", 0.6667, 0.5, 0.1101], ["Si", 0.8333, 0.8333, 0.1101], ["Si", 0.6667, 1.0, 0.1101], ["Si", 0.8333, 0.3333, 0.1101], ["Si", 0.0, 0.6667, 0.1101], ["Si", 0.0, 0.1667, 0.1101], ["C", 0.1667, 0.6667, 0.1239], ["C", 0.3333, 0.0, 0.1239], ["C", 0.1667, 0.1667, 0.1239], ["C", 0.3333, 0.5, 0.1239], ["C", 0.5, 0.8333, 0.1239], ["C", 0.5, 0.3333, 0.1239], ["C", 0.6667, 0.6667, 0.1239], ["C", 0.8333, 0.0, 0.1239], ["C", 0.6667, 0.1667, 0.1239], ["C", 0.8333, 0.5, 0.1239], ["C", 0.0, 0.8333, 0.1239], ["C", 0.0, 0.3333, 0.1239], ["Si", 0.1667, 0.6667, 0.1651], ["Si", 0.3333, 0.0, 0.1651], ["Si", 0.1667, 0.1667, 0.1651], ["Si", 0.3333, 0.5, 0.1651], ["Si", 0.5, 0.8333, 0.1651], ["Si", 0.5, 0.3333, 0.1651], ["Si", 0.6667, 0.6667, 0.1651], ["Si", 0.8333, 0.0, 0.1651], ["Si", 0.6667, 0.1667, 0.1651], ["Si", 0.8333, 0.5, 0.1651], ["Si", 0.0, 0.8333, 0.1651], ["Si", 0.0, 0.3333, 0.1651], ["C", 1.0, 0.5, 0.1788], ["C", 0.1667, 0.8333, 0.1788], ["C", 0.0, 0.0, 0.1788], ["C", 0.1667, 0.3333, 0.1788], ["C", 0.3333, 0.6667, 0.1788], ["C", 0.3333, 0.1667, 0.1788], ["C", 0.5, 0.5, 0.1788], ["C", 0.6667, 0.8333, 0.1788], ["C", 0.5, 1.0, 0.1788], ["C", 0.6667, 0.3333, 0.1788], ["C", 0.8333, 0.6667, 0.1788], ["C", 0.8333, 0.1667, 0.1788], ["Si", 1.0, 0.5, 0.2202], ["Si", 0.1667, 0.8333, 0.2202], ["Si", 0.0, 0.0, 0.2202], ["Si", 0.1667, 0.3333, 0.2202], ["Si", 0.3333, 0.6667, 0.2202], ["Si", 0.3333, 0.1667, 0.2202], ["Si", 0.5, 0.5, 0.2202], ["Si", 0.6667, 0.8333, 0.2202], ["Si", 0.5, 1.0, 0.2202], ["Si", 0.6667, 0.3333, 0.2202], ["Si", 0.8333, 0.6667, 0.2202], ["Si", 0.8333, 0.1667, 0.2202], ["C", 0.1667, 0.6667, 0.2339], ["C", 0.3333, 0.0, 0.2339], ["C", 0.1667, 0.1667, 0.2339], ["C", 0.3333, 0.5, 0.2339], ["C", 0.5, 0.8333, 0.2339], ["C", 0.5, 0.3333, 0.2339], ["C", 0.6667, 0.6667, 0.2339], ["C", 0.8333, 0.0, 0.2339], ["C", 0.6667, 0.1667, 0.2339], ["C", 0.8333, 0.5, 0.2339], ["C", 0.0, 0.8333, 0.2339], ["C", 0.0, 0.3333, 0.2339], ["H", 0.1667, 0.6667, 0.2573], ["H", 0.3333, 0.0, 0.2573], ["H", 0.1667, 0.1667, 0.2573], ["H", 0.3333, 0.5, 0.2573], ["H", 0.5, 0.8333, 0.2573], ["H", 0.5, 0.3333, 0.2573], ["H", 0.6667, 0.6667, 0.2573], ["H", 0.8333, 0.0, 0.2573], ["H", 0.6667, 0.1667, 0.2573], ["H", 0.8333, 0.5, 0.2573], ["H", 0.0, 0.8333, 0.2573], ["H", 0.0, 0.3333, 0.2573], ["O", 0.0195, 0.9972, 0.6346], ["O", 0.778, 0.5721, 0.7676], ["O", 0.4786, 0.1787, 0.9166], ["Ta", 0.1911, 0.5139, 0.6632], ["O", 0.7169, 0.1911, 0.77], ["O", 0.8326, 0.0501, 0.7787], ["Si", 0.9409, 0.9824, 0.7814], ["O", 0.8938, 0.3978, 0.7368], ["O", 0.6108, 0.5185, 0.8155], ["Ta", 0.7988, 0.9927, 0.9336], ["O", 0.5663, 0.4905, 0.6839], ["Ta", 0.3786, 0.3472, 0.6668], ["O", 0.8298, 0.4643, 0.6803], ["O", 0.3443, 0.6502, 0.9647], ["Ta", 0.4736, 0.016, 0.8277], ["O", 0.7589, 0.0591, 0.7268], ["O", 0.006, 0.5097, 0.6333], ["O", 0.8419, 0.1698, 0.9638], ["O", 0.6314, 0.8093, 0.7506], ["Ta", 0.8316, 0.6428, 0.8088], ["O", 0.5862, 0.8145, 0.6908], ["O", 0.6188, 0.8333, 0.6365], ["O", 0.3748, 0.3725, 0.9179], ["O", 0.4434, 0.2273, 0.685], ["O", 0.6915, 0.1303, 0.8283], ["O", 0.8808, 0.4004, 0.9107], ["Ta", 0.7439, 0.8664, 0.7142], ["O", 0.6751, 0.4908, 0.9083], ["Ta", 0.986, 0.35, 0.9342], ["O", 0.3313, 0.6678, 0.6325], ["O", 0.2089, 0.5325, 0.8144], ["O", 0.8025, 0.722, 0.7032], ["O", 0.0035, 0.3866, 0.677], ["O", 0.9101, 0.9952, 0.6924], ["O", 0.193, 0.2145, 0.6831], ["O", 0.0211, 0.675, 0.8097], ["Ta", 0.3358, 0.5125, 0.9354], ["O", 0.1674, 0.3524, 0.9635], ["Ta", 0.9895, 0.8316, 0.9356], ["Ta", 0.8438, 0.5325, 0.8846], ["O", 0.464, 0.9868, 0.6888], ["O", 0.2611, 0.0744, 0.7313], ["O", 0.1858, 0.3664, 0.6342], ["O", 0.4773, 0.9787, 0.6333], ["O", 0.1633, 0.8597, 0.9651], ["O", 0.4729, 1.0, 0.9652], ["O", 0.2928, 0.3384, 0.8417], ["O", 0.3056, 0.7002, 0.8655], ["O", 0.6528, 0.3497, 0.9647], ["O", 0.8699, 0.8325, 0.8002], ["Ta", 0.3385, 0.0179, 0.9384], ["O", 0.6787, 0.8634, 0.9648], ["O", 0.1655, 0.4712, 0.9153], ["O", 0.855, 0.8681, 0.9158], ["Ta", 0.4374, 0.1087, 0.7167], ["O", 0.4589, 0.6636, 0.9099], ["Si", 0.155, 0.9875, 0.6489], ["Ta", 0.5342, 0.3617, 0.9338], ["O", 0.3281, 0.8515, 0.9183], ["O", 0.7123, 0.358, 0.6354], ["O", 0.3494, 0.1739, 0.965], ["O", 0.9788, 0.6943, 0.9079], ["O", 0.8191, 0.6686, 0.6359], ["O", 0.5185, 0.9076, 0.8001], ["O", 0.0643, 0.224, 0.7301], ["Ta", 0.4446, 0.8231, 0.8938], ["O", 0.7983, 0.4113, 0.804], ["O", 0.4744, 0.9906, 0.7454], ["O", 0.1663, 0.9866, 0.9195], ["O", 0.9409, 0.1694, 0.9159], ["O", 0.0279, 0.3325, 0.7808], ["Ta", 0.7436, 0.3831, 0.7602], ["O", 0.8611, 0.6889, 0.9643], ["O", 0.4553, 0.1818, 0.8174], ["O", 0.7256, 0.3419, 0.8644], ["Ta", 0.4622, 0.8439, 0.6633], ["O", 0.6439, 0.9518, 0.9091], ["O", 0.2757, 0.7048, 0.6802], ["Ta", 0.9145, 0.2323, 0.7483], ["O", 0.3259, 0.3565, 0.7862], ["O", 0.4907, 0.4897, 0.964], ["Ta", 0.1399, 0.3132, 0.8115], ["Ta", 0.4339, 0.3506, 0.8163], ["O", 0.9925, 0.4791, 0.9651], ["O", 0.9784, 0.9871, 0.9637], ["O", 0.5739, 0.2869, 0.738], ["Ta", 0.0922, 0.0713, 0.7112], ["O", 0.1366, 0.9526, 0.6827], ["O", 0.3014, 0.1484, 0.6358], ["O", 0.0757, 0.1138, 0.7991], ["O", 0.2798, 0.8643, 0.826], ["Si", 0.8692, 0.3739, 0.6535], ["Ta", 0.1667, 0.6555, 0.8343], ["Ta", 0.618, 0.9712, 0.7644], ["O", 0.8258, 0.633, 0.8518], ["Ta", 0.8321, 0.3147, 0.8358], ["O", 0.9984, 0.5237, 0.8569], ["Ta", 0.756, 0.5865, 0.6737], ["O", 0.9922, 0.2769, 0.839], ["O", 0.4907, 0.9825, 0.8666], ["O", 0.4746, 0.4617, 0.6327], ["O", 0.8427, 0.2187, 0.637], ["O", 0.1678, 0.8567, 0.6332], ["O", 0.3231, 0.4822, 0.6833], ["O", 0.9613, 0.9495, 0.747]]}, "structure_after_r2scan": {"lattice_angstrom": [[9.228, 5.328, 0.0], [-9.228, 5.328, 0.0], [0.0, 0.0, 45.746]], "sites_fractional": [["Si", 0.0024, 0.5032, 0.5973], ["Si", 0.1663, 0.8336, 0.597], ["Si", 0.0015, 0.9993, 0.5996], ["Si", 0.1688, 0.3373, 0.5983], ["Si", 0.336, 0.6657, 0.5963], ["Si", 0.3314, 0.1638, 0.5982], ["Si", 0.4958, 0.4931, 0.5985], ["Si", 0.659, 0.8331, 0.6007], ["Si", 0.496, 0.9954, 0.5982], ["Si", 0.6748, 0.3364, 0.6004], ["Si", 0.8309, 0.6665, 0.5994], ["Si", 0.8344, 0.1733, 0.6014], ["C", 0.1684, 0.668, 0.5847], ["C", 0.3327, 0.0004, 0.5843], ["C", 0.1665, 0.168, 0.5855], ["C", 0.3346, 0.4991, 0.5838], ["C", 0.499, 0.8332, 0.5836], ["C", 0.5026, 0.3293, 0.5861], ["C", 0.6634, 0.666, 0.5868], ["C", 0.8331, 0.0019, 0.5886], ["C", 0.666, 0.1658, 0.5865], ["C", 0.8351, 0.503, 0.5849], ["C", 0.997, 0.8318, 0.5849], ["C", 0.0002, 0.3343, 0.5851], ["Si", 0.1668, 0.6669, 0.5435], ["Si", 0.3336, 0.0005, 0.5435], ["Si", 0.1665, 0.1669, 0.5441], ["Si", 0.3338, 0.4998, 0.5433], ["Si", 0.5001, 0.8333, 0.5434], ["Si", 0.5008, 0.3319, 0.5443], ["Si", 0.6658, 0.6667, 0.5447], ["Si", 0.8332, 0.0006, 0.5453], ["Si", 0.6666, 0.1666, 0.5447], ["Si", 0.8334, 0.5005, 0.5439], ["Si", 0.9988, 0.8326, 0.5439], ["Si", 0.9996, 0.3328, 0.544], ["C", 0.1667, 0.5, 0.5304], ["C", 0.3333, 0.8333, 0.5304], ["C", 0.1667, 1.0, 0.5304], ["C", 0.3333, 0.3333, 0.5304], ["C", 0.5, 0.6667, 0.5304], ["C", 0.5, 0.1667, 0.5304], ["C", 0.6667, 0.5, 0.5304], ["C", 0.8333, 0.8333, 0.5304], ["C", 0.6667, 1.0, 0.5304], ["C", 0.8333, 0.3333, 0.5304], ["C", 0.0, 0.6667, 0.5304], ["C", 0.0, 0.1667, 0.5304], ["Si", 0.1667, 0.5, 0.489], ["Si", 0.3333, 0.8333, 0.489], ["Si", 0.1667, 1.0, 0.489], ["Si", 0.3333, 0.3333, 0.489], ["Si", 0.5, 0.6667, 0.489], ["Si", 0.5, 0.1667, 0.489], ["Si", 0.6667, 0.5, 0.489], ["Si", 0.8333, 0.8333, 0.489], ["Si", 0.6667, 1.0, 0.489], ["Si", 0.8333, 0.3333, 0.489], ["Si", 0.0, 0.6667, 0.489], ["Si", 0.0, 0.1667, 0.489], ["C", 0.1667, 0.6667, 0.4752], ["C", 0.3333, 0.0, 0.4752], ["C", 0.1667, 0.1667, 0.4752], ["C", 0.3333, 0.5, 0.4752], ["C", 0.5, 0.8333, 0.4752], ["C", 0.5, 0.3333, 0.4752], ["C", 0.6667, 0.6667, 0.4752], ["C", 0.8333, 0.0, 0.4752], ["C", 0.6667, 0.1667, 0.4752], ["C", 0.8333, 0.5, 0.4752], ["C", 0.0, 0.8333, 0.4752], ["C", 0.0, 0.3333, 0.4752], ["Si", 0.1667, 0.6667, 0.4339], ["Si", 0.3333, 0.0, 0.4339], ["Si", 0.1667, 0.1667, 0.4339], ["Si", 0.3333, 0.5, 0.4339], ["Si", 0.5, 0.8333, 0.4339], ["Si", 0.5, 0.3333, 0.4339], ["Si", 0.6667, 0.6667, 0.4339], ["Si", 0.8333, 0.0, 0.4339], ["Si", 0.6667, 0.1667, 0.4339], ["Si", 0.8333, 0.5, 0.4339], ["Si", 0.0, 0.8333, 0.4339], ["Si", 0.0, 0.3333, 0.4339], ["C", 1.0, 0.5, 0.4203], ["C", 0.1667, 0.8333, 0.4203], ["C", 0.0, 0.0, 0.4203], ["C", 0.1667, 0.3333, 0.4203], ["C", 0.3333, 0.6667, 0.4203], ["C", 0.3333, 0.1667, 0.4203], ["C", 0.5, 0.5, 0.4203], ["C", 0.6667, 0.8333, 0.4203], ["C", 0.5, 1.0, 0.4203], ["C", 0.6667, 0.3333, 0.4203], ["C", 0.8333, 0.6667, 0.4203], ["C", 0.8333, 0.1667, 0.4203], ["Si", 1.0, 0.5, 0.3789], ["Si", 0.1667, 0.8333, 0.3789], ["Si", 0.0, 0.0, 0.3789], ["Si", 0.1667, 0.3333, 0.3789], ["Si", 0.3333, 0.6667, 0.3789], ["Si", 0.3333, 0.1667, 0.3789], ["Si", 0.5, 0.5, 0.3789], ["Si", 0.6667, 0.8333, 0.3789], ["Si", 0.5, 1.0, 0.3789], ["Si", 0.6667, 0.3333, 0.3789], ["Si", 0.8333, 0.6667, 0.3789], ["Si", 0.8333, 0.1667, 0.3789], ["C", 0.1667, 0.6667, 0.3651], ["C", 0.3333, 0.0, 0.3651], ["C", 0.1667, 0.1667, 0.3651], ["C", 0.3333, 0.5, 0.3651], ["C", 0.5, 0.8333, 0.3651], ["C", 0.5, 0.3333, 0.3651], ["C", 0.6667, 0.6667, 0.3651], ["C", 0.8333, 0.0, 0.3651], ["C", 0.6667, 0.1667, 0.3651], ["C", 0.8333, 0.5, 0.3651], ["C", 0.0, 0.8333, 0.3651], ["C", 0.0, 0.3333, 0.3651], ["H", 0.1667, 0.6667, 0.3417], ["H", 0.3333, 0.0, 0.3417], ["H", 0.1667, 0.1667, 0.3417], ["H", 0.3333, 0.5, 0.3417], ["H", 0.5, 0.8333, 0.3417], ["H", 0.5, 0.3333, 0.3417], ["H", 0.6667, 0.6667, 0.3417], ["H", 0.8333, 0.0, 0.3417], ["H", 0.6667, 0.1667, 0.3417], ["H", 0.8333, 0.5, 0.3417], ["H", 0.0, 0.8333, 0.3417], ["H", 0.0, 0.3333, 0.3417], ["Si", 0.9985, 0.4961, 0.0003], ["Si", 0.1652, 0.835, 0.0012], ["Si", 0.9961, 0.9971, 0.9995], ["Si", 0.1663, 0.3345, 1.0], ["Si", 0.3353, 0.6644, 0.0], ["Si", 0.3349, 0.1676, 0.0008], ["Si", 0.4996, 0.4986, 0.0006], ["Si", 0.6674, 0.8369, 0.0003], ["Si", 0.4958, 0.9983, 0.0006], ["Si", 0.6654, 0.3351, 0.0003], ["Si", 0.837, 0.668, 1.0], ["Si", 0.8339, 0.1661, 0.0006], ["C", 0.167, 0.6665, 0.0126], ["C", 0.3316, 0.0003, 0.0148], ["C", 0.1654, 0.1658, 0.0124], ["C", 0.3336, 0.4983, 0.0143], ["C", 0.4992, 0.8331, 0.0137], ["C", 0.4996, 0.3336, 0.0146], ["C", 0.6675, 0.6674, 0.0126], ["C", 0.8337, 0.0008, 0.0144], ["C", 0.666, 0.1668, 0.0128], ["C", 0.8335, 0.5, 0.0136], ["C", 0.9996, 0.8341, 0.0145], ["C", 0.9998, 0.3317, 0.0144], ["Si", 0.1668, 0.6666, 0.0546], ["Si", 0.3328, 0.0, 0.0554], ["Si", 0.1661, 0.1663, 0.0545], ["Si", 0.3332, 0.4994, 0.0552], ["Si", 0.4997, 0.8332, 0.0549], ["Si", 0.4998, 0.3333, 0.0553], ["Si", 0.6668, 0.6668, 0.0546], ["Si", 0.8336, 0.0002, 0.0552], ["Si", 0.6666, 0.1667, 0.0547], ["Si", 0.8333, 0.5, 0.0549], ["Si", 0.9998, 0.8336, 0.0553], ["Si", 1.0, 0.3327, 0.0552], ["C", 0.1667, 0.5, 0.0687], ["C", 0.3333, 0.8333, 0.0687], ["C", 0.1667, 1.0, 0.0687], ["C", 0.3333, 0.3333, 0.0687], ["C", 0.5, 0.6667, 0.0687], ["C", 0.5, 0.1667, 0.0687], ["C", 0.6667, 0.5, 0.0687], ["C", 0.8333, 0.8333, 0.0687], ["C", 0.6667, 1.0, 0.0687], ["C", 0.8333, 0.3333, 0.0687], ["C", 0.0, 0.6667, 0.0687], ["C", 0.0, 0.1667, 0.0687], ["Si", 0.1667, 0.5, 0.1101], ["Si", 0.3333, 0.8333, 0.1101], ["Si", 0.1667, 1.0, 0.1101], ["Si", 0.3333, 0.3333, 0.1101], ["Si", 0.5, 0.6667, 0.1101], ["Si", 0.5, 0.1667, 0.1101], ["Si", 0.6667, 0.5, 0.1101], ["Si", 0.8333, 0.8333, 0.1101], ["Si", 0.6667, 1.0, 0.1101], ["Si", 0.8333, 0.3333, 0.1101], ["Si", 0.0, 0.6667, 0.1101], ["Si", 0.0, 0.1667, 0.1101], ["C", 0.1667, 0.6667, 0.1239], ["C", 0.3333, 0.0, 0.1239], ["C", 0.1667, 0.1667, 0.1239], ["C", 0.3333, 0.5, 0.1239], ["C", 0.5, 0.8333, 0.1239], ["C", 0.5, 0.3333, 0.1239], ["C", 0.6667, 0.6667, 0.1239], ["C", 0.8333, 0.0, 0.1239], ["C", 0.6667, 0.1667, 0.1239], ["C", 0.8333, 0.5, 0.1239], ["C", 0.0, 0.8333, 0.1239], ["C", 0.0, 0.3333, 0.1239], ["Si", 0.1667, 0.6667, 0.1651], ["Si", 0.3333, 0.0, 0.1651], ["Si", 0.1667, 0.1667, 0.1651], ["Si", 0.3333, 0.5, 0.1651], ["Si", 0.5, 0.8333, 0.1651], ["Si", 0.5, 0.3333, 0.1651], ["Si", 0.6667, 0.6667, 0.1651], ["Si", 0.8333, 0.0, 0.1651], ["Si", 0.6667, 0.1667, 0.1651], ["Si", 0.8333, 0.5, 0.1651], ["Si", 0.0, 0.8333, 0.1651], ["Si", 0.0, 0.3333, 0.1651], ["C", 1.0, 0.5, 0.1788], ["C", 0.1667, 0.8333, 0.1788], ["C", 0.0, 0.0, 0.1788], ["C", 0.1667, 0.3333, 0.1788], ["C", 0.3333, 0.6667, 0.1788], ["C", 0.3333, 0.1667, 0.1788], ["C", 0.5, 0.5, 0.1788], ["C", 0.6667, 0.8333, 0.1788], ["C", 0.5, 1.0, 0.1788], ["C", 0.6667, 0.3333, 0.1788], ["C", 0.8333, 0.6667, 0.1788], ["C", 0.8333, 0.1667, 0.1788], ["Si", 1.0, 0.5, 0.2202], ["Si", 0.1667, 0.8333, 0.2202], ["Si", 0.0, 0.0, 0.2202], ["Si", 0.1667, 0.3333, 0.2202], ["Si", 0.3333, 0.6667, 0.2202], ["Si", 0.3333, 0.1667, 0.2202], ["Si", 0.5, 0.5, 0.2202], ["Si", 0.6667, 0.8333, 0.2202], ["Si", 0.5, 1.0, 0.2202], ["Si", 0.6667, 0.3333, 0.2202], ["Si", 0.8333, 0.6667, 0.2202], ["Si", 0.8333, 0.1667, 0.2202], ["C", 0.1667, 0.6667, 0.2339], ["C", 0.3333, 0.0, 0.2339], ["C", 0.1667, 0.1667, 0.2339], ["C", 0.3333, 0.5, 0.2339], ["C", 0.5, 0.8333, 0.2339], ["C", 0.5, 0.3333, 0.2339], ["C", 0.6667, 0.6667, 0.2339], ["C", 0.8333, 0.0, 0.2339], ["C", 0.6667, 0.1667, 0.2339], ["C", 0.8333, 0.5, 0.2339], ["C", 0.0, 0.8333, 0.2339], ["C", 0.0, 0.3333, 0.2339], ["H", 0.1667, 0.6667, 0.2573], ["H", 0.3333, 0.0, 0.2573], ["H", 0.1667, 0.1667, 0.2573], ["H", 0.3333, 0.5, 0.2573], ["H", 0.5, 0.8333, 0.2573], ["H", 0.5, 0.3333, 0.2573], ["H", 0.6667, 0.6667, 0.2573], ["H", 0.8333, 0.0, 0.2573], ["H", 0.6667, 0.1667, 0.2573], ["H", 0.8333, 0.5, 0.2573], ["H", 0.0, 0.8333, 0.2573], ["H", 0.0, 0.3333, 0.2573], ["O", 0.0266, 0.9941, 0.635], ["O", 0.8113, 0.554, 0.7674], ["O", 0.4777, 0.1699, 0.9166], ["Ta", 0.2035, 0.5052, 0.6634], ["O", 0.745, 0.1704, 0.7706], ["O", 0.8609, 0.026, 0.7776], ["Si", 0.97, 0.9617, 0.7837], ["O", 0.9295, 0.3799, 0.7387], ["O", 0.6252, 0.4885, 0.8126], ["Ta", 0.8062, 0.9867, 0.9347], ["O", 0.5729, 0.473, 0.6847], ["Ta", 0.3896, 0.3295, 0.6674], ["O", 0.8305, 0.4387, 0.6818], ["O", 0.3448, 0.6465, 0.9648], ["Ta", 0.4907, 0.9883, 0.8252], ["O", 0.7852, 0.0409, 0.7264], ["O", 0.0077, 0.5036, 0.6336], ["O", 0.8448, 0.1651, 0.9642], ["O", 0.6541, 0.7878, 0.7488], ["Ta", 0.8466, 0.6193, 0.8091], ["O", 0.6006, 0.7951, 0.6885], ["O", 0.6278, 0.8333, 0.6353], ["O", 0.373, 0.3645, 0.9183], ["O", 0.4638, 0.2117, 0.6841], ["O", 0.7079, 0.1078, 0.8294], ["O", 0.88, 0.3841, 0.9116], ["Ta", 0.7545, 0.8427, 0.7119], ["O", 0.6743, 0.4749, 0.9079], ["Ta", 0.9913, 0.3416, 0.9356], ["O", 0.3386, 0.6594, 0.6322], ["O", 0.2226, 0.5033, 0.8184], ["O", 0.8122, 0.6983, 0.7015], ["O", 0.0151, 0.3771, 0.6767], ["O", 0.9355, 0.9732, 0.6951], ["O", 0.2143, 0.1982, 0.6853], ["O", 0.0354, 0.6546, 0.8118], ["Ta", 0.3384, 0.5075, 0.9362], ["O", 0.1673, 0.3476, 0.9639], ["Ta", 0.9884, 0.8193, 0.9354], ["Ta", 0.8436, 0.5114, 0.8856], ["O", 0.5066, 0.9853, 0.6884], ["O", 0.2958, 0.0577, 0.7308], ["O", 0.1835, 0.359, 0.6337], ["O", 0.4741, 0.9683, 0.6332], ["O", 0.1626, 0.8539, 0.9651], ["O", 0.4717, 0.9946, 0.9654], ["O", 0.316, 0.3101, 0.8426], ["O", 0.3064, 0.6851, 0.8685], ["O", 0.653, 0.345, 0.9647], ["O", 0.8835, 0.8079, 0.801], ["Ta", 0.337, 0.0098, 0.9386], ["O", 0.6786, 0.8587, 0.965], ["O", 0.1682, 0.4662, 0.9159], ["O", 0.8537, 0.8567, 0.916], ["Ta", 0.473, 0.1016, 0.7158], ["O", 0.4667, 0.6573, 0.911], ["Si", 0.1612, 0.981, 0.6488], ["Ta", 0.531, 0.3512, 0.9342], ["O", 0.3363, 0.849, 0.9183], ["O", 0.7159, 0.3607, 0.6359], ["O", 0.35, 0.1699, 0.9646], ["O", 0.9752, 0.6789, 0.9083], ["O", 0.8223, 0.6621, 0.6357], ["O", 0.5496, 0.8843, 0.7994], ["O", 0.0939, 0.204, 0.7313], ["Ta", 0.4552, 0.8179, 0.8951], ["O", 0.8184, 0.3879, 0.805], ["O", 0.5032, 0.975, 0.7449], ["O", 0.1646, 0.9746, 0.919], ["O", 0.9503, 0.1624, 0.917], ["O", 0.0533, 0.3031, 0.7827], ["Ta", 0.7767, 0.3653, 0.7608], ["O", 0.8602, 0.6815, 0.9645], ["O", 0.4666, 0.1484, 0.8136], ["O", 0.7288, 0.3202, 0.8646], ["Ta", 0.4761, 0.8356, 0.6619], ["O", 0.6506, 0.9495, 0.9102], ["O", 0.294, 0.6993, 0.6804], ["Ta", 0.9436, 0.2094, 0.7494], ["O", 0.3335, 0.3259, 0.7869], ["O", 0.4901, 0.4845, 0.9642], ["Ta", 0.1542, 0.2852, 0.8159], ["Ta", 0.449, 0.3197, 0.8149], ["O", 0.9929, 0.4741, 0.9652], ["O", 0.9773, 0.9803, 0.9636], ["O", 0.6105, 0.2743, 0.7372], ["Ta", 0.1174, 0.0462, 0.714], ["O", 0.1546, 0.9402, 0.6824], ["O", 0.3076, 0.1427, 0.6356], ["O", 0.0911, 0.0847, 0.8052], ["O", 0.3024, 0.8289, 0.8224], ["Si", 0.879, 0.3646, 0.654], ["Ta", 0.1785, 0.6295, 0.8362], ["Ta", 0.644, 0.9519, 0.7635], ["O", 0.8293, 0.6084, 0.8517], ["Ta", 0.8439, 0.293, 0.8381], ["O", 0.0039, 0.4996, 0.8584], ["Ta", 0.7595, 0.561, 0.672], ["O", 0.0037, 0.2517, 0.8419], ["O", 0.4965, 0.9616, 0.8649], ["O", 0.476, 0.4544, 0.6332], ["O", 0.8416, 0.2105, 0.6369], ["O", 0.1687, 0.8493, 0.6325], ["O", 0.3308, 0.467, 0.6828], ["O", 0.0184, 0.9393, 0.7512]]}, "definitions": "The barrier for holes is the channel's valence edge less the insulator's, and that for electrons is the insulator's conduction edge less the channel's. By our own rule, the glass's valence edge passes over one filled level for every 20 anions, which in oxides usually puts it 0.2 to 0.7 eV under the highest, and with nitrogen can put it further. Its conduction edge passes over up to as many empty levels that are spread over fewer than ten atoms.", "run_times": ["r²SCAN and HSE06 on the channel's crystal (8 atoms): 8 s on 16 vCPUs (Intel Xeon).", "melt, quench and vibrations of the glass with PET-MAD, 6 runs (100 atoms): 1,555 to 1,980 s each on 4 vCPUs (AMD EPYC).", "r²SCAN relaxation of the glass in the DFT code, 6 runs (100 atoms): 198 to 371 s each on 16 vCPUs (AMD EPYC, Intel Xeon).", "levels of the glass in the DFT code, once with HSE06 and twice with dielectric-dependent PBE0, 6 runs (100 atoms): 230 to 503 s each on 16 vCPUs (AMD EPYC, Intel Xeon).", "melt and quench of the insulator on the channel with PET-MAD, 10 runs (273 atoms): 655 to 1,589 s each on 16 vCPUs (AMD EPYC, Intel Xeon).", "r²SCAN relaxation of the stack in the DFT code, 10 runs (369 atoms): 170 to 363 s each on 16 vCPUs (AMD EPYC, Intel Xeon)."]}